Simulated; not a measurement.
{"formula": "Pd2BiSb", "space_group": "P-6m2", "property": "plasma frequency and Fermi velocity", "method": {"name": "r²SCAN", "program": "The DFT code and BoltzTraP2 26.3.1", "known_error": "In our tests on 28 metals, its plasma frequencies missed the measured ones by 13% in the median and were mostly too high, most of all in the magnets Fe and FeSn, at 1.7 and 2.6 times the measured."}, "notes": ["BoltzTraP2 interpolated the bands from 210 irreducible k-points. The sums over the Fermi surface are at 300 K, without spin–orbit coupling. The plasma frequency is Drude's, unscreened. All electrons are taken to have one mean free path λ, which isn't calculated. Correlations that make electrons heavier are left out."], "structure": {"cell": {"a": 4.18, "c": 5.723}, "sites": [["Pd", "2g", 0, 0, 0.257], ["Bi", "1c", "1/3", "2/3", 0], ["Sb", "1f", "2/3", "1/3", 0.5]], "relaxed_in": "r²SCAN", "starting_structure": "a calculated one from the Materials Project"}, "values": {"plasma_frequency_eV": 7.03, "rms_fermi_velocity_1e5_m_per_s": 9.8, "resistivity_times_mean_free_path_1e-16_ohm_m2": 10.1, "lowest_plasma_frequency_eV": 6.81, "highest_plasma_frequency_eV": 7.14, "resistivity_times_mean_free_path_along_best_axis_1e-16_ohm_m2": 9.74, "resistivity_times_mean_free_path_along_worst_axis_1e-16_ohm_m2": 10.9}, "ground_state": {"method": "r²SCAN", "program": "dft", "energy_above_hull_meV_per_atom": 12, "magnetic_order": "none"}, "notes_on_the_results": {"notes": ["The plasma frequency is 7.14 eV in the ab plane and 6.81 along c, with a root mean square of 7.03. On their own k-mesh, these sums have 0.43 states per eV and atom at the Fermi level.", "The resistivity times λ is 9.74 × 10⁻¹⁶ Ω m² in the ab plane and 10.9 along c, with a harmonic mean of 10.1.", "The remaining notes are on the crystal's structure and ground state.", "The crystal lies 12 meV per atom above another structure of this formula, one from Alexandria in space group Pbcm."]}, "run_times": {"this_property": ["r²SCAN single point with band energies, 3 runs (4 atoms, 700 k-points): from 13 s (bands at 80 k-points) to 23 s (bands at 320 k-points) on 4 vCPUs (AMD EPYC), summing to 52 s.", "BoltzTraP2, band interpolation and Boltzmann transport, 2 runs (4 atoms, 5 bands): 7 s (210 irreducible k-points) and 8 s (80 irreducible k-points) on 4 vCPUs (AMD EPYC).", "Together these used 4.5 vCPU-minutes."]}}